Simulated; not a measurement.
{"formula": "Sr2GaGe3", "space_group": "Cm", "property": "optical response and colour of a metal", "method": {"name": "r²SCAN", "program": "dft", "known_error": "In our tests on 21 metals, its reflectance near 633 nm missed the measured one by 4 percentage points in the median, but by 19 to 28 in copper, TiN and AuAl₂, and in an earlier test by 38 in VN."}, "notes": ["The spectrum is that of independent particles, without local fields or spin–orbit coupling. The free electrons' damping isn't calculated, but taken as 0.1 eV. The transitions between bands are smeared by 0.1 eV, and their lifetimes, which would smooth peaks and dips, are left out.", "A reflectance is a flat surface's at normal incidence, and the colour is that of its mirror reflection in daylight. They and ε are means over polarisations. The film is free-standing and has that mean ε, and the sunlight is AM1.5G. The sphere is far smaller than the wavelength, and a value for a range is a mean over photon energy.", "The lowest plasmon is taken as the first energy at which ε₁ rises through zero with an ε₂ under 2, or under 5 if that zero is sharp. The strongest peak of energy loss can lie far higher. Over 8 eV ε₁ often grazes zero, so the plasmon can be many eV wide, and another zero could have counted. Its energy hasn't been tested against measurement."], "caution": "The crystal's structure or ground state is in some doubt; see the notes after the results.", "structure": {"cell": {"a": 12.355, "b": 4.174, "c": 7.228, "beta": 125.63}, "sites": [["Sr", "2a", 0, 0, 0], ["Sr", "2a", 0.4975, 0, 0.4965], ["Ga", "2a", 0.2109, 0, 0.879], ["Ge", "2a", 0.2916, 0, 0.6266], ["Ge", "2a", 0.7062, 0, 0.3707], ["Ge", "2a", 0.7861, 0, 0.1167]], "relaxed_in": "r²SCAN", "starting_structure": "a calculated one from the Alexandria database"}, "values": {"unscreened_plasma_energy_of_free_electrons_eV": 3.2, "least_unscreened_plasma_energy_over_polarisations_eV": 2.75, "polarisation_of_plasmon_and_onset": "in the direction in which the crystal conducts best", "lowest_plasmon_eV": 13.5, "interband_onset_eV": 0.33, "reflectance_percent": {"450 nm": 46, "550 nm": 42, "633 nm": 39, "650 nm": 38}, "permittivity_at_633_nm": {"ε1": 13, "ε2": 11}, "interband_ε2": {"0.5 eV": 14, "0.75 eV": 11, "1 eV": 7.6, "1.25 eV": 6.1, "1.5 eV": 7.7, "2 eV": 11, "3 eV": 17, "5 eV": 8.0}, "colour_CIELAB": {"L*": 70, "a*": 0, "b*": -4, "C*": 4}, "sunlight_absorbed_by_an_opaque_piece_percent": 59, "daylight_through_a_10_nm_film_percent": 30, "width_of_hyperbolic_range_eV": 0.0, "absorption_of_a_small_sphere_in_water_um2_per_um3": {"400 to 700 nm": 9.3, "700 to 1350 nm": 6.7}, "mean_interband_ε2_from_800_to_2500_nm": 9.1}, "ground_state": {"method": "r²SCAN", "program": "dft", "energy_above_hull_meV_per_atom": 23, "magnetic_order": "none"}, "notes_on_the_results": {"notes": ["The free electrons' plasma energy is 3.20 eV (3.6 perpendicular to the bc plane, 3.2 along b and 2.8 along c). The plasmon is given for light polarised in the direction in which the crystal conducts best. That polarisation's ε₁ first rises through zero at 1.14 eV, but with an ε₂ of 4.2 that is too damped to count as a plasmon. With such a loss a zero counts only if its width is under a fifth of its energy, and this one's width is 0.46 eV. The lowest zero that is sharp, or has little loss, is the plasmon at 13.50 eV.", "Up to 8 eV, the mean ε₂ of the transitions between bands has local peaks of 15 at 0.6 eV and 18 at 3.3 eV. For light polarised in the direction in which the crystal conducts best, the ε₂ of the transitions between bands first reaches 1 at 0.33 eV. A clear window, in which it stays under 1 just above the plasmon, is looked for only where the plasmon lies under 5 eV.", "At 633 nm, by axis, ε is 8.9 + 5.5i nearly perpendicular to the bc plane, 15 + 15i at 6° from c and 15 + 12i along b. Depending on the polarisation, the reflectance runs from 30 to 45%, a contrast of 15 points.", "Between 0.5 and 5 eV, a small sphere of it in water absorbs with its most prominent peak at 1.03 eV, where its cross-section for each volume is 10 μm² per μm³ and ε is −2.3 + 5.3i for the polarisation that absorbs most. By 5 eV that cross-section has risen further, to 58. The sphere's plasmon needs ε₁ near −3.5 and a small ε₂.", "From 3.39 eV to 5.50 eV, ε₁ is negative for one polarisation and positive for another, and that is the widest of several such stretches. But to count as hyperbolic it has to be larger in size than ε₂ in both, and no such range is 0.05 eV wide. Within that stretch it comes nearest at 4.29 eV, where ε is −7.5 + 12i along b and 5.4 + 8.4i perpendicular to the bc plane.", "The remaining notes are on the crystal's structure and ground state.", "The crystal's relaxation moved far from the starting structure."]}, "run_times": {"this_property": ["r²SCAN single point with independent-particle optics (6 atoms, 432 k-points, 216-point k-mesh for the optics, 91 bands, k·p interpolation between the k-points): 85 s on 4 vCPUs (AMD EPYC)."]}}